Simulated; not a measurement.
{"formula": "Zr2B", "space_group": "R3m", "property": "relaxed structure and formation energy", "method": {"name": "r²SCAN", "program": "dft", "known_error": "On alloys and other crystals with few anions or none in our tests, it missed measured formation enthalpies by 0.05 eV per atom and volumes by 1.5% on average. Its competing phases and elements may have used one too. Put on one zero, their energies agreed within 0.13 meV per atom in nine of ten, but about one magnetic run in fifty ended in another state."}, "notes": ["A learned potential took the relaxation's first steps, and DFT finished it. No distortion of lower symmetry was looked for, except any that an order of spins or orbitals brings, so the crystal may be unstable against one.", "The hull is built from a list of measured and predicted phases of these elements, in the same method. Most of those were relaxed by a learned potential and then loosely by DFT, which in a few left the potential's cell as it was.", "In our tests the cohesive energies of 22 transition metals missed by 0.4 eV per atom on average, and a compound carries its elements' errors in proportion.", "The states at the Fermi level are averaged over about 0.1 eV.", "A label such as Zr1 counts that element's sites, in the structure's order."], "caution": "Some of these results are doubtful; see the notes after them.", "values": {"formation_energy_eV_per_atom": -0.484, "energy_above_hull_meV_per_atom": 47, "cohesive_energy_eV_per_atom": 6.34, "band_gap_eV": 0.0, "states_at_fermi_level_per_eV_per_atom": 0.59, "unenhanced_sommerfeld_coefficient_mJ_per_K2_per_mol_of_atoms": 1.39, "density_g_per_cm3": 6.26, "volume_Å3_per_atom": 17.09, "magnetic_order": "none", "dimensions_of_bonding": 3, "is_polar": true, "nearest_neighbours_Å": {"B–B": 1.85, "Zr–B": 2.53, "Zr–Zr": 3.14}, "neighbours": {"Zr1": "6 B at 2.53 Å and 10 Zr (6 at 3.21, 3 at 3.33 and 1 at 3.44 Å)", "Zr2": "6 B at 2.53 Å and 10 Zr (6 at 3.21, 3 at 3.33 and 1 at 3.44 Å)", "Zr3": "12 Zr (3 at 3.14, 6 at 3.21 and 3 at 3.33 Å) [cuboctahedron]", "Zr4": "12 Zr (3 at 3.14, 6 at 3.21 and 3 at 3.33 Å) [anticuboctahedron]", "B1": "3 B at 1.85 Å and 6 Zr at 2.53 Å", "B2": "3 B at 1.85 Å and 6 Zr at 2.53 Å"}, "lowest_mixture_of_other_formulas": [{"formula": "ZrB2", "space_group": "P6/mmm", "share_of_atoms": 0.5, "formation_energy_eV_per_atom": -1.063, "structure_is_from": "the Materials Project"}, {"formula": "Zr", "share_of_atoms": 0.5}], "energy_above_that_mixture_meV_per_atom": 47}, "structure": {"cell": {"a": 3.209, "c": 34.51}, "sites": [["Zr", "3a", 0, 0, 0], ["Zr", "3a", 0, 0, 0.0997], ["Zr", "3a", 0, 0, 0.2532], ["Zr", "3a", 0, 0, 0.5132], ["B", "3a", 0, 0, 0.3833], ["B", "3a", 0, 0, 0.7165]], "relaxed_in": "r²SCAN", "before_relaxation": {"source": "a calculated one from the Alexandria database", "space_group": "R3m", "cell": {"a": 3.211, "c": 34.518}, "sites": [["Zr", "3a", 0, 0, 0], ["Zr", "3a", 0, 0, 0.1], ["Zr", "3a", 0, 0, 0.2533], ["Zr", "3a", 0, 0, 0.5132], ["B", "3a", 0, 0, 0.3833], ["B", "3a", 0, 0, 0.7166]]}}, "notes_on_the_results": {"notes": ["The formation energy is relative to ω-Zr (lower in r²SCAN than its usual form) and α-rhombohedral B.", "Another structure of this formula, one from Alexandria in space group R-3m, lies 15 meV per atom below the crystal. That structure has a formation energy of −0.500 eV per atom and 17.0 Å³ per atom, and is listed with 6 atoms in its primitive cell. On its own mesh of k-points, that structure's gap is zero in r²SCAN.", "No lower state came from starting with parallel or opposed spins."]}, "run_times": {"relaxation_and_ground_state": ["The learned potential PET-MAD, first guess at the structure, which DFT may not use (6 atoms): 13 s on 4 vCPUs (AMD EPYC).", "r²SCAN single point, 10 runs: from 7 s (6 atoms, 361 k-points, light settings) to 28 s (12 atoms, 196 k-points, spin-polarised, light settings) on 4 vCPUs (AMD EPYC), summing to 2.3 min.", "r²SCAN single point, 2 runs (12 atoms, 200 k-points, spin-polarised, light settings): 18 to 21 s each on 16 vCPUs (AMD EPYC).", "r²SCAN relaxation (6 atoms, 432 k-points, 6 steps): 19 s on 4 vCPUs (AMD EPYC).", "r²SCAN single point with band energies (6 atoms, 432 k-points, bands at 208 k-points): 27 s on 4 vCPUs (AMD EPYC).", "Together these used 24 vCPU-minutes."]}}